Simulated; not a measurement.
{"formula": "Rb3Cu2F6", "space_group": "I4/mmm", "property": "Bader charges", "method": {"name": "r²SCAN+U (U = 3 eV on Cu), with Bader's analysis of the density", "program": "our DFT code", "known_error": "In our tests on over 100 crystals, our DFT code's and VASP's mean charges of an element differed by 0.01 e in the median, and by about 0.3 e at most, in perchlorates, where our DFT code's match a calculation with all the electrons."}, "notes": ["Sites are numbered by element in the order of the structure's list, and are given only where an element's atoms differ by 0.05 e or more.", "A Bader charge is not an oxidation state: in a salt it's usually smaller, and in an alloy it also counts how the atoms share the space.", "Our own script averages the atoms' charges, and gives any maximum of the density on a bond between two like atoms of a non-metal or metalloid to those atoms.", "Electrons between the atoms, as in an electride, count as an atom's unless the density has a maximum there.", "The remaining notes are on the crystal's structure and ground state.", "r²SCAN+U can choose the wrong magnetic order, or give one to a crystal that really has none."], "caution": "The crystal's structure or ground state is in some doubt; see the notes after the results.", "structure": {"cell": {"a": 4.037, "c": 22.687}, "sites": [["Rb", "2a", 0, 0, 0], ["Rb", "4e", 0, 0, 0.1845], ["Cu", "4e", 0, 0, 0.4007], ["F", "4e", 0, 0, 0.3082], ["F", "8g", 0, 0.5, 0.0867]], "relaxed_in": "r²SCAN+U (U = 3 eV on Cu)", "starting_structure": "a calculated one from the Alexandria database"}, "values": {"mean_charges_e": {"Rb": 0.89, "Cu": 1.08, "F": -0.81}, "charges_of_unlike_sites_e": {"F1": -0.85, "F2": -0.79}, "mean_basin_volumes_Å3": {"Rb": 24.2, "Cu": 12.4, "F": 14.5}}, "ground_state": {"method": "r²SCAN+U", "program": "our DFT code", "energy_above_hull_meV_per_atom": 94, "magnetic_order": "ferromagnetic", "kind_of_order_is_decided_in_this_method": false}, "notes_on_the_results": {"notes": ["The remaining notes are on the crystal's structure and ground state.", "The lowest calculated mixture of competing phases rests on the fitted energy of Cu, with which that metal's compounds are usually off by 0.1 eV for each of its atoms, and seldom by over 0.3. Alloys and other metal-rich compounds of Cu are left out in r²SCAN+U, and one of them might lower the mixture.", "The magnetic order is undecided, since the lowest states are too close to rank with confidence.", "The Cu ions lie on a symmetry axis and, by a rough count from the net moment, may have their d level partly filled, and no run started from a Jahn–Teller distortion that alternates from ion to ion. So r²SCAN+U could have missed a gap that needs such a distortion, or an order of the orbitals or charges.", "The crystal comes out as a metal with its U, which suits insulators: a U favours moments, and an order of charges or orbitals that would open a gap can be missed."]}, "run_times": {"this_property": ["Our DFT code, r²SCAN+U single point with Bader charges (11 atoms, 576 k-points, spin-polarised): 30 s on 16 vCPUs (Intel Xeon)."]}}